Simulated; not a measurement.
{"formula": "Ag3Mn(PO4)2", "space_group": "P-1", "property": "orbital make-up of the electronic states", "method": {"name": "r²SCAN+U (U = 1.7 eV on Mn), with Löwdin's projections of the states", "program": "our DFT code", "known_error": "In our tests on eleven compounds of Cr to Ni, VASP's U, which acts on other orbitals than our DFT code's, gave the d states 1 to 9 points more of the valence edge, in one made the lowest empty state another band's, and moved the d states' centre up by up to 0.4 eV and the anion's p down by up to 0.6 in the five where those were compared, while another choice of orbitals often changes a share by 10 to 60% of itself."}, "notes": ["Our DFT code projects the states on free atoms' orbitals, made orthogonal by Löwdin's method, and our own script averages over energy, so counts and shares are approximate.", "A shell's centre is the mean energy of the middle 80% of its filled states, over all its element's atoms, and its marks are the means around their 10% and 90% points. Its count includes its share of the bonds, so a formally empty shell has one too.", "What a shell has below the lowest energy that is counted, as in the 2s bands of N, O and F, is left out, so its count can be short.", "Energies are from the valence-band top, and states are counted down to −12 eV. A shell may have gaps between its marks, so its centre is a mean and needn't be a level. Weight in a distant band can pull a mark far out, and the centre too.", "The U lowers the filled states of the shell that it acts on and raises the empty ones, so these figures depend on its size.", "The shares of the highest filled and the lowest empty state are means over any states that are degenerate with them. Those within 0.3 eV can differ, since a flatter band nearby can outweigh that state.", "The rest of the states lies in shells that aren't named, such as most elements' outer s, or in no orbital, as between the atoms. Most metals' empty p shells aren't projected on, so their neighbours' counts and shares take in part of that weight.", "The remaining notes are on the crystal's structure and ground state.", "In our tests on oxides, the gap in r²SCAN with a U missed measured ones by 0.5 eV on average, and was about as often too wide as too narrow.", "r²SCAN+U can choose the wrong magnetic order, or give one to a crystal that really has none."], "caution": "The crystal's structure or ground state is in some doubt; see the notes after the results.", "values": {"filled_shells": {"Ag 4d": {"electrons_per_atom": 9.9, "centre_eV": -2.22, "lower_mark_eV": -3.9, "upper_mark_eV": -0.9}, "Mn 3d": {"electrons_per_atom": 4.9, "centre_eV": -3.97, "lower_mark_eV": -6.7, "upper_mark_eV": -1.3}, "P 3p": {"electrons_per_atom": 1.1, "centre_eV": -6.2, "lower_mark_eV": -7.3, "upper_mark_eV": -3.0}, "O 2p": {"electrons_per_atom": 5.1, "centre_eV": -3.99, "lower_mark_eV": -7.4, "upper_mark_eV": -1.2}}, "shares_within_0.3_eV_of_the_valence_band_top_percent": {"Ag 4d": 50, "O 2p": 41, "Mn 3d": 3, "P 3p": 1, "the rest": 5}, "shares_within_0.3_eV_of_the_conduction_band_bottom_percent": {"Mn 3d": 55, "O 2p": 31, "P 3p": 2, "Ag 4d": 2, "the rest": 10}, "shares_of_the_highest_filled_state_percent": {"O 2p": 45, "Ag 4d": 44, "Mn 3d": 6, "the rest": 4}, "shares_of_the_lowest_empty_state_percent": {"Mn 3d": 55, "O 2p": 30, "P 3p": 2, "Ag 4d": 2, "the rest": 12}}, "structure": {"cell": {"a": 4.773, "b": 5.228, "c": 7.63, "alpha": 83.41, "beta": 85.23, "gamma": 64.31}, "sites": [["Ag", "1a", 0, 0, 0], ["Ag", "2i", 0.3697, 0.3561, 0.1433], ["Mn", "1b", 0, 0, 0.5], ["P", "2i", 0.3537, 0.3035, 0.7011], ["O", "2i", 0.1884, 0.2274, 0.5684], ["O", "2i", 0.2189, 0.2726, 0.8909], ["O", "2i", 0.2935, 0.9079, 0.2976], ["O", "2i", 0.3183, 0.6111, 0.6642]], "relaxed_in": "r²SCAN+U (U = 1.7 eV on Mn)", "starting_structure": "a guess, made by putting other elements into another crystal's structure, and relaxing or resizing it with learned potentials"}, "ground_state": {"method": "r²SCAN+U", "program": "our DFT code", "energy_above_hull_meV_per_atom": 0, "magnetic_order": "antiferromagnetic"}, "notes_on_the_results": {"notes": ["The remaining notes are on the crystal's structure and ground state.", "The electrons with a U may settle in several states, and this is the lowest that a search found in this cell."]}, "run_times": {"this_property": ["Our DFT code, r²SCAN+U single point with density of states (28 atoms, 80 k-points, 704-point k-mesh for the density of states, spin-polarised): 3.0 min on 16 vCPUs (AMD EPYC)."]}}